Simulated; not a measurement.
{"formula": "Sc3InO", "space_group": "Imma", "property": "Bader charges", "method": {"name": "r²SCAN, with Bader's analysis of the density", "program": "our DFT code", "known_error": "In our tests on over 100 crystals, our DFT code's and VASP's mean charges of an element differed by 0.01 e in the median, and by about 0.3 e at most, in perchlorates, where our DFT code's match a calculation with all the electrons."}, "notes": ["Sites are numbered by element in the order of the structure's list, and are given only where an element's atoms differ by 0.05 e or more.", "A Bader charge is not an oxidation state: in a salt it's usually smaller, and in an alloy it also counts how the atoms share the space.", "Our own script averages the atoms' charges, and gives any maximum of the density on a bond between two like atoms of a non-metal or metalloid to those atoms.", "Electrons between the atoms, as in an electride, count as an atom's unless the density has a maximum there."], "structure": {"cell": {"a": 4.383, "b": 4.397, "c": 18.599}, "sites": [["Sc", "4e", 0, 0.25, 0.055], ["Sc", "4e", 0, 0.25, 0.5706], ["Sc", "4e", 0, 0.25, 0.8117], ["In", "4e", 0, 0.25, 0.3163], ["O", "4e", 0, 0.25, 0.9341]], "relaxed_in": "r²SCAN", "starting_structure": "a calculated one from the Alexandria database"}, "values": {"mean_charges_e": {"Sc": 1.15, "In": -1.87, "O": -1.59}, "charges_of_unlike_sites_e": {"Sc1": 1.33, "Sc2": 0.79, "Sc3": 1.35}, "mean_basin_volumes_Å3": {"Sc": 14.1, "In": 34.9, "O": 12.3}}, "ground_state": {"method": "r²SCAN", "program": "our DFT code", "energy_above_hull_meV_per_atom": 63, "magnetic_order": "none"}, "notes_on_the_results": {"notes": ["The remaining notes are on the crystal's structure and ground state.", "The crystal lies 63 meV per atom above another structure of this formula, one from OQMD in space group Pm-3m."]}, "run_times": {"this_property": ["Our DFT code, r²SCAN single point with Bader charges (10 atoms, 512 k-points): 32 s on 4 vCPUs (AMD EPYC)."]}}